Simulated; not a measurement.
{"formula": "CaAgIn", "space_group": "P-62m", "property": "optical response and colour of a metal", "method": {"name": "r²SCAN", "program": "dft", "known_error": "In our tests on 21 metals, its reflectance near 633 nm missed the measured one by 4 percentage points in the median, but by 19 to 28 in copper, TiN and AuAl₂, and in an earlier test by 38 in VN."}, "notes": ["The spectrum is that of independent particles, without local fields or spin–orbit coupling. The free electrons' damping isn't calculated, but taken as 0.1 eV. The transitions between bands are smeared by 0.1 eV, and their lifetimes, which would smooth peaks and dips, are left out.", "A reflectance is a flat surface's at normal incidence, and the colour is that of its mirror reflection in daylight. They and ε are means over polarisations. The film is free-standing and has that mean ε, and the sunlight is AM1.5G. The sphere is far smaller than the wavelength, and a value for a range is a mean over photon energy. The dip is the lowest clear local minimum from 390 to 750 nm, and its place is only rough.", "r²SCAN puts the filled d bands of Ag too high, so any transitions from them begin too low, in a true metal by some tenths of an eV.", "The lowest plasmon is taken as the first energy at which ε₁ rises through zero with an ε₂ under 2, or under 5 if that zero is sharp. The strongest peak of energy loss can lie far higher. Over 8 eV ε₁ often grazes zero, so the plasmon can be many eV wide, and another zero could have counted. Its energy hasn't been tested against measurement."], "caution": "The crystal's structure or ground state is in some doubt; see the notes after the results.", "values": {"unscreened_plasma_energy_of_free_electrons_eV": 4.78, "least_unscreened_plasma_energy_over_polarisations_eV": 4.2, "polarisation_of_plasmon_and_onset": "along c", "lowest_plasmon_eV": 10.65, "interband_onset_eV": null, "reflectance_percent": {"450 nm": 55, "550 nm": 67, "633 nm": 72, "650 nm": 71}, "permittivity_at_633_nm": {"ε1": -14, "ε2": 15}, "dip_in_reflectance": {"wavelength_nm": 740, "reflectance_percent": 67}, "interband_ε2": {"0.5 eV": 51, "0.75 eV": 57, "1 eV": 30, "1.25 eV": 24, "1.5 eV": 20, "2 eV": 13, "3 eV": 7.9, "5 eV": 3.2}, "plasmonic_quality_−ε1/ε2_at_633_nm": 0.94, "colour_CIELAB": {"L*": 85, "a*": 0, "b*": 10, "C*": 10}, "sunlight_absorbed_by_an_opaque_piece_percent": 31, "daylight_through_a_10_nm_film_percent": 34, "width_of_hyperbolic_range_eV": 0.0, "absorption_of_a_small_sphere_in_water_um2_per_um3": {"400 to 700 nm": 26, "700 to 1350 nm": 4.7}, "mean_interband_ε2_from_800_to_2500_nm": 35}, "structure": {"cell": {"a": 7.827, "c": 4.137}, "sites": [["Ca", "3f", 0.4059, 0, 0], ["Ag", "1a", 0, 0, 0], ["Ag", "2d", "1/3", "2/3", 0.5], ["In", "3g", 0.7443, 0, 0.5]], "relaxed_in": "r²SCAN", "starting_structure": "a calculated one from the Alexandria database"}, "ground_state": {"method": "r²SCAN", "program": "dft", "energy_above_hull_meV_per_atom": 19, "magnetic_order": "none"}, "notes_on_the_results": {"notes": ["The free electrons' plasma energy is 4.78 eV (4.2 across c and 5.8 along c). The plasmon is given for light polarised along c, where the crystal conducts best. With the transitions between bands, the lowest plasmon lies at 10.65 eV, where that polarisation's ε₁ rises through zero and ε₂, with the free electrons' part, is 0.53.", "For light polarised along c, the ε₂ of the transitions between bands is already over 1 at 0.3 eV, the lowest energy that is looked at, so no onset is given. A clear window, in which it stays under 1 just above the plasmon, is looked for only where the plasmon lies under 5 eV.", "The absorption of a small sphere of it in water has no strong, clear peak between 0.5 and 5 eV, but rises to 124 μm² per μm³ by 5 eV. The sphere's plasmon needs ε₁ near −3.5 and a small ε₂.", "The remaining notes are on the crystal's structure and ground state.", "The crystal lies 19 meV per atom above another structure of this formula, one built by analogy with a form of CaAuIn, in space group Pnma."]}, "run_times": {"this_property": ["r²SCAN single point with independent-particle optics (9 atoms, 396 k-points, 142 bands, k·p interpolation between the k-points): 92 s on 4 vCPUs (AMD EPYC)."]}}